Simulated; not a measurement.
{"subject": "A step of wet etching: the Si–H bond of Si(GeH₃)₃–H, attacked in water by OH⁻ with N(CH₃)₄⁺, with 3 further water molecules", "context": "The cluster is a free molecule that stands for one site of SiGe, with no lattice to hold it. The etchant is met in concentrated TMAH. Clusters and etchants are crossed systematically, so this needn't be a workable etch, and one step's rate isn't a film's etch rate.", "cluster_smiles": "[GeH3][Si:1]([GeH3])([GeH3])[H:2]", "etchant_smiles": "[OH-:3].C[N+](C)(C)C", "numbered_atoms": "1 is the centre, 2 leaves it, and 3 or an atom like it attacks. Protons on N, O, S and halogens are free to move, so the names are of the starting forms.", "total_charge": 0, "method": {"search": "A learned potential (OrbMol-v2), with a correction for the solvent that we fitted to DFT, searched at random for the complexes, intermediates and saddles, with protons passing directly or by way of the other molecules. It kept only paths on which the named etchant breaks the named bond, though a water may bind the centre too, and which leave the cluster's other bonds whole. So an attack by another of the molecules, on another bond or on a capping group may be faster. Most of that search ran on a quicker network that we taught to copy the potential, which then refined the lowest. All structures are closed shells, so no path by way of radicals, or of the solid's own electrons and holes, was searched.", "structures_and_vibrations": "B3LYP-D4 in PySCF, in a C-PCM continuum of water with SMD's radii (but at least 2 Å for metals), then converged the lowest candidates, followed each saddle downhill to both its ends by relaxations in short steps, and gave the vibrations, by differences of its forces. Its basis is def2-SVP on H to F, and def2-TZVP on heavier atoms without the main groups' f functions, with diffuse functions on N, chalcogens and halogens. Every structure, vibration and energy here is from DFT or beyond. ", "energies": "Final energies are single points by PySCF, in the def2-TZVPD basis with density fitting, in SMD's continuum of water at 25 °C, with SMD18's radii for Br and I and at least 2 Å for each metal. Elements past Kr have def2's scalar-relativistic core potentials, and there is no other relativity, no spin–orbit coupling and no counterpoise correction. The second continuum is C-PCM, with 1.2 times the van der Waals radii (1.32 Å for H, and at least 2.4 Å for metals) and no surface tensions. The values in a vacuum are on the same structures. There most ions with two or more negative charges don't bind their last electrons, which only the basis holds in. CCSD(T) is a composite estimate of its basis limit in a vacuum, with ωB97M-V's solvation energy added: Hartree–Fock in quadruple zeta, MP2's correlation extrapolated from triple and quadruple zeta (both by PySCF), and Psi4's DLPNO-CCSD(T) less its local MP2 in triple zeta, with its normal cut-offs, but for a tight one on pairs and looser ones on triples. The bases are jun-cc-pV(n+d)Z for H, B to F and Al to Cl, cc-pwCVnZ for the d block, and aug-cc-pwCVnZ less its highest diffuse shell for the heavier p block, with core potentials from Cu on. The d block's outer cores and the heavier p block's d shells are correlated, and other cores are frozen. On 14 small reactions of ours, the local approximation was 0.014 eV (0.6% of their mean size) from canonical CCSD(T) on average, and at most 0.04 eV (3%), and bound every complex a little too weakly.", "charges_and_bond_orders": "Charges, Wiberg's bond orders (both in intrinsic atomic orbitals) and frontier levels are ωB97M-V's in SMD. Atoms are numbered by their lines in that point's own structure, and angles are in degrees.", "free_energies": "A free energy adds to each method's energy the zero-point and thermal terms of a rigid rotor and harmonic oscillator, with Grimme's free-rotor entropy for soft modes, at 1 mol/L. Each state is the lowest arrangement that was found for it, with no symmetry number or entropy of conformers, so values are for one bond. Changes of conformer and of hydrogen bonds, the moves of protons away from an intermediate's centre or within the reactants' and products' complexes, and a metal's uptake of water are all taken to be fast.", "barriers_and_rates": "The barrier is the largest rise in free energy along the path, from the separate reactants, their complex, or any intermediate that is reached before that rise's top. B3LYP-D4, with estimated thermal terms, judges which minima off the path are so reached. But where such a minimum seemed deep enough to raise the barrier, and its way in lay within about 30 kJ/mol of that top, ωB97M-V at 25 °C settles it for all methods. Every method's barrier is along the path that is lowest by ωB97M-V, which needn't be its own lowest. Rates are Eyring's, with no tunnelling or recrossing. The continuum is that of pure water at 25 °C at every temperature, which is a rough stand-in for a hot or concentrated bath, and its own entropy is counted in the energy. Bringing molecules together costs a gas's entropy here, so a barrier from the separate reactants probably grows too fast with temperature, by roughly 15 kJ/mol in 100 K, and these rates give no reliable activation energy."}, "known_errors": "These calculations missed their check against measurements, in every method. On 31 measured rates of molecules in water, ωB97M-V's barriers are 13 kJ/mol (17%) off on average, which is over a hundredfold in rate. It orders 49 of 53 clearly different pairs of molecules' rates rightly, but its differences are about as far off as the measured ones are large. Against 19 etch rates of Si, Ge and their compounds, each taken as one site's barrier, it's 27 kJ/mol (30%) off, and orders only 16 of 21 clear pairs rightly, so it doesn't predict selectivities. Its 22 activation energies are 30 kJ/mol (51%) too low on average. No molecule tested an oxidation, fluoride's attack on Si, or any bond of Si or Ge but Si–O, and nothing tested HfO₂, ZrO₂, a low-k film or any III–V compound but AlN. For Si–Si and Si–H bonds, ωB97M-V's barriers are 4 kJ/mol (5%) off on average against five etch rates of silicon, in baths with no oxidant. Water's own path also runs in such a bath, so a barrier above water's doesn't mean that this etchant slows the step. In our own tests, three new searches in place of the one, with an earlier and less thorough way of following them up, moved 102 barriers by 4 kJ/mol (6%) on average, 13 of them by over 10, and by at most 26. Converging and vibrating the structures again in a triple-zeta basis on every atom moved 21 smaller cases' barriers by 1.2 kJ/mol (1.4%) on average, and by at most 4. The forces leave out the grid's response. Adding it, on a finer grid, moved 34 structures' free energies by 0.3 kJ/mol on average (0.4% of a typical barrier), and by at most 3.", "separate_reactants": {"about": "The zero of every level is the cluster alone at 1 mol/L, and the etchant together with its waters at 1 mol/L, each in the continuum. That leaves out the coming together of C₄H₁₂N⁺ and OH⁻ from a dilute bath, whose free energy is +6 kJ/mol by ωB97M-V at 1 mol/L, from three waters round each.", "cluster": {"centre": "Si2", "centre's_charge": 0.14, "centre's_neighbours": [{"atoms": "Si2–H8", "group": "H, which leaves", "length_ang": 1.49, "bond_order": 0.96, "charge": -0.1}, {"atoms": "Si2–Ge1", "group": "GeH₃", "length_ang": 2.39, "bond_order": 0.99, "charge": 0.24, "angle_from_the_leaving_atom": 109}, {"atoms": "Si2–Ge3", "group": "GeH₃", "length_ang": 2.391, "bond_order": 0.99, "charge": 0.24, "angle_from_the_leaving_atom": 109}, {"atoms": "Si2–Ge4", "group": "GeH₃", "length_ang": 2.39, "bond_order": 0.99, "charge": 0.24, "angle_from_the_leaving_atom": 109}], "highest_filled_eV": -9.488, "lowest_empty_eV": 1.269}, "etchant_with_its_waters": {"molecules": "C₄H₁₂N⁺ + OH⁻ + 3 H₂O", "highest_filled_eV": -9.823}}, "mechanism": "associative: the centre takes a new group, and the bond breaks afterwards", "lowest_path_found": [{"point": "the reactants' complex", "molecules": "C₄H₁₂N⁺ + Ge₃SiH₁₀ + OH⁻ + 3 H₂O", "free_energy_at_25_C_kJ_per_mol": {"ωB97M-V": 20.9, "PBE0-D3(BJ)": 20.0, "r²SCAN-D4": 25.0, "LC-ωPBE-D3(BJ)": 19.4, "ωB97M-V in C-PCM": 36.4}, "energy_without_thermal_terms_by_ωB97M-V_kJ_per_mol": -31.3, "centre": "Si2", "centre's_charge": 0.13, "centre's_neighbours": [{"atoms": "Si2–H5", "group": "H, which leaves", "length_ang": 1.491, "bond_order": 0.96, "charge": -0.1}, {"atoms": "Si2–Ge1", "group": "GeH₃", "length_ang": 2.392, "bond_order": 0.99, "charge": 0.25, "angle_from_the_leaving_atom": 108}, {"atoms": "Si2–Ge3", "group": "GeH₃", "length_ang": 2.39, "bond_order": 1.0, "charge": 0.25, "angle_from_the_leaving_atom": 107}, {"atoms": "Si2–Ge4", "group": "GeH₃", "length_ang": 2.396, "bond_order": 0.99, "charge": 0.24, "angle_from_the_leaving_atom": 108}]}, {"point": "saddle 1", "what": "Between the two ends of its descents, Si2–O6 forms.", "unstable_mode_per_cm": "113i", "that_mode_mostly_changes": ["Si2–O6"], "free_energy_at_25_C_kJ_per_mol": {"ωB97M-V": 46.2, "PBE0-D3(BJ)": 50.0, "r²SCAN-D4": 49.7, "LC-ωPBE-D3(BJ)": 51.1, "ωB97M-V in C-PCM": 39.0}, "energy_without_thermal_terms_by_ωB97M-V_kJ_per_mol": -21.4, "centre": "Si2", "centre's_charge": 0.26, "centre's_neighbours": [{"atoms": "Si2–H5", "group": "H, which leaves", "length_ang": 1.481, "bond_order": 0.94, "charge": -0.12}, {"atoms": "Si2–Ge1", "group": "GeH₃", "length_ang": 2.383, "bond_order": 0.98, "charge": 0.25, "angle_from_the_leaving_atom": 116}, {"atoms": "Si2–Ge3", "group": "GeH₃", "length_ang": 2.443, "bond_order": 0.89, "charge": 0.11, "angle_from_the_leaving_atom": 100}, {"atoms": "Si2–Ge4", "group": "GeH₃", "length_ang": 2.384, "bond_order": 0.98, "charge": 0.23, "angle_from_the_leaving_atom": 117}, {"atoms": "Si2–O6", "group": "OH", "length_ang": 2.433, "bond_order": 0.13, "charge": -0.91, "hydrogen_bonds_accepted": 2, "angle_from_the_leaving_atom": 75}]}, {"point": "intermediate 1", "what": "an adduct", "molecules": "Ge₃SiH₁₁O⁻ + C₄H₁₂N⁺ + 3 H₂O", "free_energy_at_25_C_kJ_per_mol": {"ωB97M-V": 21.3, "PBE0-D3(BJ)": 29.1, "r²SCAN-D4": 31.0, "LC-ωPBE-D3(BJ)": 38.6, "ωB97M-V in C-PCM": 8.7}, "energy_without_thermal_terms_by_ωB97M-V_kJ_per_mol": -45.0, "centre": "Si2", "centre's_charge": 0.58, "centre's_neighbours": [{"atoms": "Si2–H5", "group": "H, which leaves", "length_ang": 1.477, "bond_order": 0.91, "charge": -0.14}, {"atoms": "Si2–Ge1", "group": "GeH₃", "length_ang": 2.385, "bond_order": 0.96, "charge": 0.2, "angle_from_the_leaving_atom": 119}, {"atoms": "Si2–Ge3", "group": "GeH₃", "length_ang": 2.88, "bond_order": 0.44, "charge": -0.2, "angle_from_the_leaving_atom": 79}, {"atoms": "Si2–Ge4", "group": "GeH₃", "length_ang": 2.386, "bond_order": 0.96, "charge": 0.19, "angle_from_the_leaving_atom": 120}, {"atoms": "Si2–O12", "group": "OH", "length_ang": 1.785, "bond_order": 0.51, "charge": -0.87, "hydrogen_bonds_accepted": 2, "angle_from_the_leaving_atom": 92}]}, {"point": "saddle 2", "what": "Between the two ends of its descents, Si2–H5 breaks and H38 moves from O12 to H5.", "unstable_mode_per_cm": "652i", "that_mode_mostly_changes": ["O12–H38", "H5–H38"], "free_energy_at_25_C_kJ_per_mol": {"ωB97M-V": 81.4, "PBE0-D3(BJ)": 76.9, "r²SCAN-D4": 74.5, "LC-ωPBE-D3(BJ)": 81.0, "ωB97M-V in C-PCM": 85.5}, "energy_without_thermal_terms_by_ωB97M-V_kJ_per_mol": 31.3, "centre": "Si2", "centre's_charge": 0.56, "centre's_neighbours": [{"atoms": "Si2–H5", "group": "H₂, which leaves", "length_ang": 2.194, "bond_order": 0.14, "charge": -0.28}, {"atoms": "Si2–Ge1", "group": "GeH₃", "length_ang": 2.388, "bond_order": 0.97, "charge": 0.23, "angle_from_the_leaving_atom": 76}, {"atoms": "Si2–Ge3", "group": "GeH₃", "length_ang": 2.394, "bond_order": 0.95, "charge": 0.2, "angle_from_the_leaving_atom": 76}, {"atoms": "Si2–Ge4", "group": "GeH₃", "length_ang": 2.395, "bond_order": 0.95, "charge": 0.21, "angle_from_the_leaving_atom": 74}, {"atoms": "Si2–O13", "group": "OH", "length_ang": 1.719, "bond_order": 0.63, "charge": -0.88, "hydrogen_bonds_accepted": 1, "angle_from_the_leaving_atom": 177}], "other_changing_bonds": [{"atoms": "H5–H38", "length_ang": 0.951, "bond_order": 0.56}, {"atoms": "O12–H38", "length_ang": 1.334, "bond_order": 0.33}]}, {"point": "the products' complex", "molecules": "Ge₃SiH₉O⁻ + C₄H₁₂N⁺ + H₂ + 3 H₂O", "free_energy_at_25_C_kJ_per_mol": {"ωB97M-V": -62.8, "PBE0-D3(BJ)": -52.7, "r²SCAN-D4": -63.6, "LC-ωPBE-D3(BJ)": -57.9, "ωB97M-V in C-PCM": -68.0}, "energy_without_thermal_terms_by_ωB97M-V_kJ_per_mol": -97.6, "centre": "Si2", "centre's_charge": 0.68, "centre's_neighbours": [{"atoms": "Si2–H5", "group": "H₂, which leaves", "length_ang": 4.646, "bond_order": 0, "charge": 0.01}, {"atoms": "Si2–Ge1", "group": "GeH₃", "length_ang": 2.411, "bond_order": 0.92, "charge": 0.15}, {"atoms": "Si2–Ge3", "group": "GeH₃", "length_ang": 2.408, "bond_order": 0.92, "charge": 0.15}, {"atoms": "Si2–Ge4", "group": "GeH₃", "length_ang": 2.409, "bond_order": 0.91, "charge": 0.16}, {"atoms": "Si2–O14", "group": "O", "length_ang": 1.616, "bond_order": 0.91, "charge": -1.02, "hydrogen_bonds_accepted": 3}], "imaginary_modes_counted_as_real_per_cm": ["16i"]}], "barrier": {"at_25_C_kJ_per_mol": {"ωB97M-V": 81.4, "PBE0-D3(BJ)": 76.9, "r²SCAN-D4": 74.5, "LC-ωPBE-D3(BJ)": 81.0, "ωB97M-V in C-PCM": 85.5}, "range_over_the_methods_kJ_per_mol": 11.0, "that_range_as_percent_of_ωB97M-V's_barrier": 14, "by_ωB97M-V_it_runs": "from the separate reactants to saddle 2", "its_parts_by_ωB97M-V_kJ_per_mol": {"energy_in_a_vacuum": 33.1, "the_continuum": -1.9, "zero_point_energy": -6.0, "thermal_enthalpy": 2.0, "minus_T_times_entropy": 54.1}, "the_same_rise_by_the_structures'_B3LYP-D4_kJ_per_mol": 91.4}, "rates": [{"celsius": 25, "barrier_by_ωB97M-V_kJ_per_mol": 81.4, "log10_of_the_rate_per_second_with_1_mol_per_L_of_etchant_with_its_parts_together": {"ωB97M-V": -1.5, "PBE0-D3(BJ)": -0.7, "r²SCAN-D4": -0.3, "LC-ωPBE-D3(BJ)": -1.4, "ωB97M-V in C-PCM": -2.2}}, {"celsius": 80, "barrier_by_ωB97M-V_kJ_per_mol": 91.4, "log10_of_the_rate_per_second_with_1_mol_per_L_of_etchant_with_its_parts_together": {"ωB97M-V": -0.6, "PBE0-D3(BJ)": 0.0, "r²SCAN-D4": 0.4, "LC-ωPBE-D3(BJ)": -0.6, "ωB97M-V in C-PCM": -1.3}}], "net_reaction": {"about": "That bond's reaction with the neutral reagent, between separate molecules in the continuum with no explicit water, each at 1 mol/L but for water, which is pure. Against eight measured equilibria, ωB97M-V's net reactions are 28 kJ/mol (109%) too favourable for the four in which HF replaces a borate's OH, and 6 (47%) off on average for the rest.", "smiles": "O + [GeH3][SiH]([GeH3])[GeH3] >> O[Si]([GeH3])([GeH3])[GeH3] + [H][H]", "free_energy_at_25_C_kJ_per_mol": {"ωB97M-V": -39.4, "PBE0-D3(BJ)": -31.9, "r²SCAN-D4": -43.9, "LC-ωPBE-D3(BJ)": -35.0, "CCSD(T)": -37.6, "ωB97M-V in C-PCM": -46.9}, "energy_without_thermal_terms_by_ωB97M-V_kJ_per_mol": -25.1}, "starts_in_the_search": 7605, "series": ["Si–H, with H or GeH₃ on the centre, in which what changes is the number of GeH₃ groups on the centre", "Si–H, with OH or GeH₃ on the centre, in which what changes is the number of GeH₃ groups on the centre", "Si–H, with F or GeH₃ on the centre, in which what changes is the number of GeH₃ groups on the centre", "Si–H, with SiH₃ or GeH₃ on the centre, in which what changes is the number of GeH₃ groups on the centre", "M–H with three M′H₃ groups, in which what changes is the elements M and M′", "Si(GeH₃)₃–H with each etchant"], "structures_ang": {"the separate cluster": ["Ge -1.909 -0.690 0.993", "Si -0.333 0.466 -0.381", "Ge 1.278 1.575 0.994", "Ge 0.770 -1.084 -1.828", "H -2.629 0.277 1.957", "H -1.181 -1.755 1.840", "H -2.979 -1.405 0.141", "H -1.051 1.481 -1.202", "H 0.602 2.580 1.951", "H 2.040 0.540 1.848", "H 2.310 2.343 0.141", "H 1.814 -0.373 -2.716", "H 1.503 -2.151 -0.988", "H -0.236 -1.806 -2.750"], "the reactants' complex": ["Ge -2.942 -1.639 -1.284", "Si -1.223 -3.287 -1.055", "Ge -0.320 -3.350 1.157", "Ge 0.481 -2.932 -2.702", "H -1.833 -4.624 -1.310", "O -1.838 2.623 1.741", "C 2.569 -0.470 -0.419", "N 1.813 0.761 -0.017", "C 1.781 0.864 1.478", "C 0.411 0.677 -0.542", "C 2.487 1.972 -0.587", "O 0.073 4.347 1.312", "O -2.899 2.605 -0.648", "O -1.922 0.051 2.250", "H -3.732 -1.869 -2.591", "H -2.325 -0.229 -1.349", "H -3.937 -1.683 -0.107", "H -1.425 -3.686 2.183", "H 0.313 -2.007 1.559", "H 0.773 -4.437 1.255", "H 1.845 -3.475 -2.226", "H 0.645 -1.434 -3.018", "H 0.110 -3.657 -4.015", "H -2.461 3.026 2.363", "H 2.591 -0.522 -1.513", "H 3.586 -0.401 -0.015", "H 2.051 -1.344 -0.010", "H 1.212 1.758 1.753", "H 2.813 0.935 1.843", "H 1.296 -0.034 1.877", "H -0.132 1.577 -0.235", "H -0.064 -0.214 -0.120", "H 0.451 0.602 -1.634", "H 3.511 2.017 -0.196", "H 1.921 2.860 -0.282", "H 2.498 1.882 -1.680", "H -0.657 3.664 1.506", "H 0.826 4.069 1.853", "H -2.917 1.671 -0.906", "H -2.503 2.606 0.289", "H -1.859 1.044 2.052", "H -1.066 -0.317 1.988"], "saddle 1": ["Ge -0.564 -1.611 -3.867", "Si -0.263 -1.375 -1.514", "Ge 1.961 -2.338 -1.200", "Ge -1.570 -2.814 -0.135", "H -0.017 -0.001 -1.018", "O -2.417 -0.260 -1.705", "C 2.040 1.337 3.558", "N 1.449 0.977 2.229", "C 0.634 -0.273 2.369", "C 2.548 0.750 1.236", "C 0.570 2.094 1.750", "O -1.861 3.247 -0.697", "O -2.046 1.861 -3.118", "O -2.681 0.896 0.590", "H 0.469 -2.580 -4.496", "H -1.967 -2.154 -4.216", "H -0.398 -0.254 -4.589", "H 2.091 -3.757 -1.825", "H 3.125 -1.519 -1.833", "H 2.377 -2.527 0.287", "H -2.838 -3.304 -0.871", "H -2.029 -2.105 1.158", "H -0.784 -4.077 0.302", "H -3.135 -0.838 -2.002", "H 2.632 2.253 3.440", "H 2.678 0.510 3.891", "H 1.222 1.499 4.270", "H 1.290 -1.083 2.704", "H -0.160 -0.091 3.103", "H 0.199 -0.514 1.394", "H 3.169 -0.082 1.587", "H 2.097 0.506 0.268", "H 3.142 1.668 1.159", "H -0.231 2.246 2.483", "H 1.180 3.000 1.655", "H 0.149 1.811 0.779", "H -1.858 2.861 -1.603", "H -2.122 2.481 -0.136", "H -1.253 1.693 -3.648", "H -2.208 0.986 -2.607", "H -2.608 0.384 -0.294", "H -2.012 0.497 1.165"], "intermediate 1": ["Ge 3.491 -2.534 0.507", "Si 1.398 -1.672 -0.244", "Ge 0.789 -1.598 2.570", "Ge -0.399 -3.239 -0.334", "H 1.113 -0.235 -0.056", "O -0.576 -0.540 -3.210", "C -2.418 2.909 -0.004", "N -1.795 1.857 0.863", "C -2.471 1.843 2.201", "C -0.338 2.157 1.044", "C -1.955 0.515 0.213", "O 1.719 -1.454 -1.986", "O 0.394 2.086 -2.822", "O 2.957 0.925 -2.526", "H 4.200 -1.566 1.484", "H 3.303 -3.873 1.256", "H 4.496 -2.806 -0.649", "H -0.714 -1.344 3.024", "H 1.156 -2.697 3.660", "H 1.442 -0.341 3.295", "H -1.750 -2.616 0.089", "H -0.623 -3.838 -1.752", "H -0.139 -4.431 0.616", "H -1.305 -0.854 -2.654", "H -2.293 3.882 0.486", "H -3.482 2.675 -0.124", "H -1.912 2.902 -0.976", "H -2.345 2.829 2.665", "H -2.003 1.066 2.817", "H -3.535 1.624 2.052", "H 0.143 2.151 0.060", "H 0.099 1.384 1.686", "H -0.244 3.144 1.514", "H -3.026 0.319 0.081", "H -1.506 -0.242 0.864", "H -1.446 0.533 -0.756", "H 0.237 -0.927 -2.801", "H -0.076 1.234 -2.950", "H 3.448 1.165 -1.725", "H 1.325 1.803 -2.691", "H 2.578 0.031 -2.331", "H 2.063 -2.230 -2.456"], "saddle 2": ["Ge 1.390 -0.447 -1.847", "Si 0.779 -2.116 -0.252", "Ge 0.725 -1.456 2.049", "Ge 1.987 -4.162 -0.554", "H 2.874 -1.666 0.221", "O -2.494 -1.335 -2.615", "C -1.982 2.076 -1.221", "N -2.030 1.922 0.269", "C -2.984 2.925 0.845", "C -2.491 0.538 0.614", "C -0.663 2.146 0.839", "O 4.321 -0.117 1.074", "O -0.848 -2.443 -0.700", "O 3.070 2.210 1.149", "H 0.253 -0.147 -2.854", "H 1.764 0.890 -1.177", "H 2.615 -0.913 -2.665", "H -0.709 -1.528 2.633", "H 1.605 -2.402 2.899", "H 1.239 -0.022 2.279", "H 3.069 -4.034 -1.651", "H 2.697 -4.610 0.743", "H 1.052 -5.325 -0.981", "H -2.046 -0.522 -2.889", "H -1.642 3.092 -1.455", "H -2.988 1.906 -1.621", "H -1.281 1.336 -1.624", "H -3.006 2.797 1.934", "H -2.632 3.930 0.584", "H -3.977 2.745 0.418", "H -1.790 -0.183 0.182", "H -3.494 0.391 0.195", "H -2.513 0.441 1.706", "H -0.715 2.025 1.927", "H 0.020 1.406 0.409", "H -0.338 3.161 0.581", "H 5.043 -0.117 0.427", "H 3.479 -1.022 0.572", "H -1.892 -1.720 -1.936", "H -1.337 -3.081 -0.158", "H 3.553 1.326 1.097", "H 2.315 2.105 0.552"], "the products' complex": ["Ge 0.237 2.025 -2.192", "Si -1.001 0.001 -1.765", "Ge 0.323 -1.777 -2.704", "Ge -2.979 0.155 -3.131", "H -3.393 -3.936 -1.161", "O -0.571 -2.542 0.899", "C 1.649 2.028 1.494", "N 2.132 0.674 1.918", "C 2.246 -0.214 0.716", "C 3.473 0.804 2.574", "C 1.156 0.078 2.887", "O -1.950 1.789 1.396", "O -3.842 -1.042 0.339", "O -1.339 -0.244 -0.204", "H 1.738 1.914 -1.837", "H 0.169 2.401 -3.693", "H -0.319 3.236 -1.403", "H -0.412 -3.140 -2.690", "H 1.656 -1.987 -1.943", "H 0.696 -1.489 -4.179", "H -2.628 0.459 -4.608", "H -3.808 -1.152 -3.131", "H -3.932 1.282 -2.659", "H -2.946 -3.445 -1.534", "H 2.375 2.451 0.790", "H 0.673 1.914 1.012", "H 1.564 2.661 2.385", "H 2.601 -1.198 1.041", "H 1.255 -0.300 0.259", "H 2.954 0.239 0.012", "H 3.371 1.459 3.448", "H 3.809 -0.193 2.881", "H 4.173 1.238 1.850", "H 0.182 -0.003 2.393", "H 1.088 0.736 3.762", "H 1.519 -0.914 3.181", "H -2.918 1.810 1.387", "H -1.710 1.034 0.785", "H -3.949 -1.876 -0.141", "H -2.910 -0.757 0.127", "H -0.827 -1.668 0.487", "H 0.394 -2.512 0.953"]}, "run_times": ["search by a learned potential (OrbMol-v2) plus a model of solvation (42 atoms): 1,176 s on 32 vCPUs (Intel Xeon).", "convergence of saddles, with the descents to their ends, by B3LYP-D4 in C-PCM water, in PySCF, 2 runs (42 atoms): 3,040 to 3,164 s each on 16 vCPUs (Intel Xeon).", "relaxation of the lowest candidates by B3LYP-D4 in C-PCM water, in PySCF, 3 runs (42 atoms): 1,379 to 2,030 s each on 16 vCPUs (AMD EPYC, Intel Xeon).", "vibrations by B3LYP-D4 in C-PCM water, in PySCF, 10 runs (42 atoms): 1,233 to 2,238 s each on 32 vCPUs (AMD EPYC, Intel Xeon).", "search by a learned potential (OrbMol-v2) plus a model of solvation, 3 runs (14 to 28 atoms): 23 to 2,044 s each on 16 vCPUs (AMD EPYC, Intel Xeon).", "relaxation of the lowest candidates by B3LYP-D4 in C-PCM water, in PySCF, 3 runs (2 to 14 atoms): 12 to 132 s each on 4 vCPUs (AMD EPYC).", "vibrations by B3LYP-D4 in C-PCM water, in PySCF, 3 runs (14 to 28 atoms): 179 to 659 s each on 16 vCPUs (AMD EPYC, Intel Xeon).", "relaxation of the lowest candidates by B3LYP-D4 in C-PCM water, in PySCF, 2 runs (15 to 28 atoms): 36 to 419 s each on 8 vCPUs (AMD EPYC).", "search by a learned potential (OrbMol-v2) plus a model of solvation, 2 runs (2 to 3 atoms): 10 to 13 s each on 4 vCPUs (AMD EPYC).", "vibrations by B3LYP-D4 in C-PCM water, in PySCF, 2 runs (2 to 3 atoms): 4 to 7 s each on 4 vCPUs (AMD EPYC).", "def2-TZVPD single points in PySCF, in four functionals in SMD water, and in ωB97M-V also in C-PCM and a vacuum, 5 runs (42 atoms): 893 to 1,336 s each on 16 vCPUs (AMD EPYC, Intel Xeon).", "def2-TZVPD single points in PySCF, in four functionals in SMD water, and in ωB97M-V also in C-PCM and a vacuum, 5 runs (2 to 28 atoms): 5 to 758 s each on 4 vCPUs (AMD EPYC)."]}